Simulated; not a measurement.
{"material": "amorphous Hf₇₆Al₁₄Si₅Zr₅ oxynitride with 33% N", "nominal_atomic_percent": {"Al": 5.27, "Hf": 28.61, "N": 20.58, "O": 41.78, "Si": 1.88, "Zr": 1.88}, "how_its_cells_were_made": "The learned potential PET-MAD-S 1.6 cooled 6 melts of about 100 atoms (starting temperature 4300 to 4500 K) at 95 to 290 K/ps, with its pressure corrected to DFT's, to 45% of their starting temperature, and then to 300 K in a few ps. VASP, in r²SCAN+rVV10 without spin, then relaxed each glass's atoms and volume at 0 K. Springs kept the hot anions from pairing. So fast a quench leaves more disorder than a real glass has, and the composition may really crystallise or unmix.", "cell": "Number 5 of 6. One cell's values scatter about the glass's.", "atoms_in_the_cell": {"Al": 6, "Hf": 28, "N": 20, "O": 41, "Si": 2, "Zr": 1}, "structure": {"method": "A learned potential's quench, last relaxed in r²SCAN+rVV10 by our DFT code.", "cubic_cell_side_angstrom": 10.598, "positions_angstrom": {"Al": [[10.09, 5.28, 2.45], [0.76, 8.16, 4.29], [1.51, 1.23, 2.35], [9.52, 1.11, 3.68], [7.87, 3.77, 4.73], [9.46, 6.11, 5.28]], "Hf": [[8.03, 6.66, 0.63], [5.88, 9.2, 1.19], [10.24, 3.05, 7.03], [10.32, 3.29, 10.28], [2.34, 4.72, 9.06], [4.04, 1.49, 0.61], [4.8, 4.96, 6.29], [0.1, 7.04, 9.37], [3.14, 7.44, 1.54], [2.33, 4.06, 1.68], [8.92, 0.13, 0.51], [1.74, 0.63, 5.33], [4.8, 7.66, 9.05], [9.9, 9.95, 7.09], [4.37, 9.93, 3.86], [7.53, 3.29, 1.81], [5.08, 4.44, 0.05], [6.57, 7.74, 6.31], [7.37, 1.74, 9.01], [7.54, 9.19, 8.96], [2.13, 9.71, 9.91], [7.15, 1.02, 5.36], [5.64, 6.24, 3.0], [7.66, 4.87, 7.99], [4.5, 10.58, 7.44], [1.89, 8.13, 6.91], [4.9, 2.79, 3.38], [7.98, 8.8, 3.67]], "N": [[7.07, 7.56, 2.28], [1.48, 7.85, 0.15], [5.65, 2.76, 1.28], [1.22, 6.15, 7.92], [5.8, 9.02, 7.79], [0.89, 9.39, 5.63], [8.97, 3.25, 8.65], [6.69, 0.08, 10.23], [4.07, 8.73, 0.14], [7.93, 2.17, 3.53], [6.06, 6.27, 7.68], [1.24, 2.87, 8.66], [3.32, 3.42, 10.5], [3.54, 0.94, 9.09], [4.02, 5.53, 1.77], [3.13, 2.4, 2.49], [0.55, 8.81, 8.3], [4.58, 8.19, 2.82], [0.6, 6.71, 5.37], [8.81, 0.26, 8.66]], "O": [[8.75, 6.19, 9.28], [3.96, 5.88, 9.51], [9.88, 8.4, 3.42], [3.25, 8.85, 8.24], [6.51, 7.76, 10.2], [6.7, 5.22, 1.06], [6.37, 3.67, 9.17], [4.18, 4.06, 4.68], [8.6, 2.45, 5.9], [2.38, 0.32, 0.97], [6.4, 9.51, 4.89], [1.71, 8.19, 2.82], [9.86, 6.79, 1.47], [6.55, 4.32, 3.46], [3.05, 6.19, 6.26], [8.93, 8.58, 10.58], [2.97, 1.47, 6.7], [4.97, 0.2, 2.1], [3.58, 9.71, 5.8], [10.23, 0.23, 2.25], [3.63, 3.67, 7.74], [0.84, 5.03, 10.4], [2.51, 0.08, 3.55], [0.76, 2.58, 1.26], [9.17, 5.01, 6.61], [9.18, 4.43, 1.18], [9.15, 4.94, 3.95], [5.26, 1.24, 4.62], [8.38, 8.57, 7.18], [0.23, 1.14, 6.67], [1.15, 4.05, 6.05], [8.83, 10.51, 4.91], [5.47, 6.54, 5.02], [8.55, 2.1, 0.38], [0.58, 1.69, 4.0], [0.23, 10.23, 10.58], [6.27, 1.15, 7.26], [7.76, 10.08, 2.1], [1.16, 5.21, 2.75], [6.7, 4.11, 6.14], [8.13, 7.23, 5.05]], "Si": [[1.49, 5.59, 6.26], [2.79, 2.23, 8.16]], "Zr": [[0.16, 8.69, 1.51]]}}, "density": {"method": "The volume that VASP's r²SCAN+rVV10 gave after the learned potential's quench.", "known_error": "It was 4% from the measured density (root mean square) in 45 oxide glasses and dense films.", "g_per_cm3": 8.71}, "thermal_conductivity": {"method": "Calculated by the harmonic theory of Allen and Feldman, in r²SCAN+rVV10 without spin, by our plane-wave PAW DFT code. That relaxed the cell's atoms again at its volume, to 0.003 eV/Å, and found its force constants by perturbation theory, at 500 eV and Γ. They were interpolated to 4×4×4 wavevectors, with the long-ranged forces of the Born charges. A mode's diffusivity sums its couplings to the others by the heat flux, and we gave that sum's delta function a Gaussian's standard deviation of 1.3 meV, which is four spacings of the lower half of the modes. The modes have Bose–Einstein statistics, and the structure is frozen at every temperature. Anharmonicity, the long free paths of sound waves, any electrons' heat and a film's interfaces are left out.", "known_error": "It usually reads low, and it failed its check on films. For about 55 bulk oxide glasses at room temperature, it gave a median 0.8 of the measured value, and 0.65 to 1.1 for eight in ten. About a quarter of those were measured as diffusivities, which we multiplied by our own heat capacities. For 19 oxide and nitride films the median was 0.8 too, but that range was 0.5 to 1.6, and it predicted the changes between one laboratory's films no better than assuming none. In–Zn and In–Ga–Zn oxides read 0.45 to 0.75, and no oxide of Hf or Zr could be checked. Other temperatures are nearly unchecked, and the cold values can be much lower still, as Si₃N₄'s was at 100 K.", "at_300_k_w_per_m_k": 0.803, "along_x_y_and_z_at_300_k_w_per_m_k": [0.859, 0.761, 0.79], "by_temperature_w_per_m_k": {"100 K": 0.379, "150 K": 0.527, "200 K": 0.646, "250 K": 0.736, "300 K": 0.803, "400 K": 0.89, "500 K": 0.939, "600 K": 0.969}}, "dielectric_response": {"method": "Perturbation theory in r²SCAN+rVV10 by our DFT code, on a shifted 2×2×2 mesh, with the ions' part from the harmonic modes at Γ. One soft mode can dominate that part in a cell.", "known_error": "These weren't themselves checked against measurements. In 356 oxide cells both constants were a median 2% above those of a method in VASP, whose static constant erred by about 25% against measured oxides. That one was 1.6 to 1.8 times too high for five of nine films with much La or Zr, and only 0.4 to 0.6 of the four highest measured constants, those of Nb₂O₅, SrTa₂O₆, LaLuO₃ and a bismuth borate.", "electronic_dielectric_constant": 5.1, "static_dielectric_constant": 21.5, "mean_born_charges_e": {"Al": 3.15, "Hf": 4.84, "N": -3.09, "O": -2.55, "Si": 3.49, "Zr": 4.86}}, "notes_on_the_results": {"remarks": ["1 of the 6 melts showed Bragg peaks at first, and ended amorphous only when cooled again, faster."]}, "run_times": ["r²SCAN+rVV10 relaxation, perturbation theory with a field and Allen–Feldman sums in our DFT code (98 atoms): 668 s on 16 vCPUs (AMD EPYC)."]}